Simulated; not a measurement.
{"formula": "SrZnO2", "space_group": "Pnma", "property": "relaxed structure and formation energy", "method": {"name": "r²SCAN", "program": "dft", "known_error": "On oxides and halides in our tests, it missed measured formation enthalpies by 0.07 eV per atom and volumes by 1% on average. Its competing phases and elements may have used one too. Put on one zero, their energies agreed within 0.13 meV per atom in nine of ten, but about one magnetic run in fifty ended in another state."}, "notes": ["A learned potential took the relaxation's first steps, and DFT finished it. No distortion of lower symmetry was looked for, except any that an order of spins or orbitals brings, so the crystal may be unstable against one.", "The hull is built from a list of measured and predicted phases of these elements, in the same method. Most of those were relaxed by a learned potential and then loosely by DFT, which in a few left the potential's cell as it was.", "A label such as O1 counts that element's sites, in the structure's order.", "The formation energy is relative to fcc Sr (ferromagnetic in r²SCAN, unlike the real metal; the moments lower that metal by about 8 meV per Sr atom), hcp Zn and O₂ molecules.", "The gap in r²SCAN is typically 20 to 30% too narrow, by our tests."], "values": {"formation_energy_eV_per_atom": -2.323, "energy_above_hull_meV_per_atom": 0, "cohesive_energy_eV_per_atom": 4.56, "band_gap_eV": 2.78, "gap_is_direct": true, "least_direct_gap_eV": 2.78, "density_g_per_cm3": 5.59, "volume_Å3_per_atom": 13.75, "magnetic_order": "none", "dimensions_of_bonding": 3, "is_polar": false, "nearest_neighbours_Å": {"Zn–O": 1.94, "Sr–O": 2.57}, "neighbours": {"Sr": "7 O at 2.57 to 2.70 Å [1 more O at 3.47 Å]", "Zn": "4 O (1 at 1.94, 2 at 1.98 and 1 at 2.02 Å) [ZnO₄, with angles of 95, 105, 115 and 117°]", "O1": "2 Zn at 1.94 and 2.02 Å (175° apart) and 4 Sr (2 at 2.57 and 2 at 2.61 Å)", "O2": "2 Zn at 1.98 Å (115° apart) and 3 Sr (2 at 2.58 and 1 at 2.70 Å)"}, "shortest_distances_of_other_pairs_Å": {"Sr–Zn": 3.03, "Sr–Sr": 3.34, "Zn–Zn": 3.34}, "lowest_mixture_of_other_formulas": [{"formula": "Sr2ZnO3", "space_group": "Pnma", "share_of_atoms": 0.75, "formation_energy_eV_per_atom": -2.535, "structure_is_by_analogy": true}, {"formula": "ZnO", "space_group": "P6_3mc", "share_of_atoms": 0.25, "formation_energy_eV_per_atom": -1.636, "structure_is_from": "the Materials Project"}], "energy_above_that_mixture_meV_per_atom": -13}, "measured": ["Measured at an unlisted temperature: a = 5.840 Å, b = 3.350 Å and c = 11.370 Å (Zeitschrift für anorganische und allgemeine Chemie 312, 87, 1961; COD 1540012). The relaxed volume is 1.1% smaller. In the measured cell, the relaxed fractional coordinates put every atom within 0.09 Å of its measured place.", "Measured on SrZnO2 (Pnma): band gap 3.95 eV (nanostructure, optical absorption edge).", "Measured: volume 13.90 Å³/atom (diffraction)."], "structure": {"cell": {"a": 5.818, "b": 3.337, "c": 11.331}, "sites": [["Sr", "4c", 0.1924, 0.25, 0.131], ["Zn", "4c", 0.2934, 0.25, 0.8688], ["O", "4c", 0.0489, 0.25, 0.7418], ["O", "4c", 0.2619, 0.25, 0.4585]], "relaxed_in": "r²SCAN", "before_relaxation": {"source": "a measured one from the Crystallography Open Database", "space_group": "Pnma", "cell": {"a": 5.84, "b": 3.35, "c": 11.37}, "sites": [["Sr", "4c", 0.189, 0.25, 0.131], ["Zn", "4c", 0.296, 0.25, 0.869], ["O", "4c", 0.046, 0.25, 0.745], ["O", "4c", 0.249, 0.25, 0.461]]}}, "notes_on_the_results": {"notes": ["Through its 7 O, Sr shares faces with 2 Sr, edges with 4 Sr and 5 Zn, and corners with 4 Sr and 4 Zn. Through its 4 O, Zn shares edges with 5 Sr, and corners with 4 Sr and 4 Zn (Zn–O–Zn 115 to 175°).", "Learned potentials relaxed some other structures of this formula and put them higher, and DFT didn't calculate them, so one may still be lower. The nearest are in space groups P3_121 and R-3m, and are estimated to lie about 30 and 140 meV per atom higher.", "The relaxed crystal is itself among the listed phases, one from the Materials Project, and the Materials Project or the COD lists a sample in its space group.", "No moments survive from a start with parallel spins.", "The band gap is direct, at Γ."]}, "run_times": {"relaxation_and_ground_state": ["r²SCAN single point, 2 runs (16 atoms): 16 s (180 k-points) and 50 s (40 k-points, spin-polarised) on 4 vCPUs (Intel Xeon).", "r²SCAN relaxation (16 atoms, 40 k-points, 6 steps): 14 s on 4 vCPUs (AMD EPYC).", "r²SCAN single point with band energies (16 atoms, 40 k-points, bands at 76 k-points): 9 s on 16 vCPUs (AMD EPYC).", "r²SCAN single point with band energies (16 atoms, 40 k-points, bands at 4 k-points): 10 s on 4 vCPUs (AMD EPYC).", "Together these used 8.4 vCPU-minutes."]}}